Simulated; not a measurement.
{"fragment": "CH3CH2CH2CH", "formula": "C4H8", "face": "hexagonal MoSi₂(10-11)", "about": "Part of a network of reactions for the thermal atomic layer deposition of MoSi2 on itself. The slab was cut from the crystal at rev-vdW-DF2's lattice (a = 4.612, c = 6.600 Å), and is 6.8 Å thick, with its lowest 45% of atoms held and Si outermost. In rev-vdW-DF2 it had the lowest surface energy, by only 0.7%, of 24 endings of 6 low-index faces that aren't polar, each in its smallest cell, at chemical potentials midway between those of the film's equilibria with its two neighbouring solids. In rev-vdW-DF2's tests of this slab with Cl, CO and an adatom, a finer k-mesh than the energies' moved an energy of adsorption by up to 0.02 eV (1.5%), a wider cell (where the site was the same) by 0.02 eV (1.3%), and more held layers by 0.03 eV (2.0%), where the percentages are of those energies' mean size. The solid MoSi2 of a cycle's reactions is the usual form, against which this one's static energy is +0.028 eV an atom in rev-vdW-DF2. The film is taken to be this form of the crystal, though it may grow in another, or be amorphous.", "method": "Plane-wave PAW DFT. rev-vdW-DF2 made the structures and vibrations, from starts that learned potentials proposed, and r²SCAN+rVV10, optB88-vdW and RPBE are single points on those structures. optB88-vdW is close kin to rev-vdW-DF2, so their agreement shows little, and RPBE has no dispersion, so it binds large fragments too weakly. A star marks what is adsorbed. Each fragment is alone in its cell on a clean face, where a film that grows is crowded and rough. Energies are electronic, with no zero-point energy unless they say so. The slab is Mo18Si42, with its lowest 27 atoms held, in a cell of 1.07 nm² by 25 Å, with a dipole correction. Its k-mesh is 2×2 shifted for structures and 3×3 for energies, which are extrapolated from a Gaussian smearing of 0.2 eV. Each energy had a search for lower electronic states. rev-vdW-DF2's also tested for a magnet, and the other methods have spin only where it found one. Free molecules and solids were relaxed in rev-vdW-DF2 too, in cells and meshes of their own, and each method has one cutoff for them and the slab. Atoms count as bonded within 1.22 times the sum of their covalent radii plus 0.1 Å, and hollows of different stacking aren't told apart. Wavenumbers are with the slab held still, so by the reduced mass the stretch of a bond to one of its atoms is too low, by up to about half where that atom is much the lighter.", "search": "The learned potential PET-MAD relaxed 112 starts, which were made by docking it at random sites. It then tried 64 changes to the lowest. Another learned potential relaxed 144 more starts. DFT relaxed 5 of the proposed structures.", "known_errors": ["Against 9 binding energies of H, O and small molecules on Ru, Rh and Ir, derived from measurements, the mean absolute error was 0.33 eV (29% of the mean size) in rev-vdW-DF2, 0.49 (43%) in r²SCAN+rVV10, 0.33 (29%) in optB88-vdW and 0.29 (25%) in RPBE. In rev-vdW-DF2, all of them were too strong. RPBE's error is mostly that of NH₃ and two alkanes, which it binds too weakly or not at all. In rev-vdW-DF2, 7 differences between them of over 0.2 eV (0.61 on average) were 25% off, and 100% had the right sign. So rev-vdW-DF2 missed our pass mark (0.2 eV and 25%, with differences under 50% off and 85% right in sign). Trends between faces are barely tested. No measured case had a halogen, a precursor or a large ligand, or was on Mo or a compound.", "A random 75 early fragments were searched again, about three times as hard and from another seed. In rev-vdW-DF2 that found a state over 0.1 eV lower (3% of a mean formation energy) in 6 of them, by at most 0.8 eV. The larger ones among them had had about 50 to 65 starts on PET-MAD, where later ones have 112."], "first_starts_that_became_something_else_on_PET-MAD": {"CH3CH2CHCH2*": 2, "cyclo[CH(CH3)CH2CH2]*": 1}, "formation_energy_eV": {"reaction": "4 CH4(g) → CH3CH2CH2CH* + 4 H2(g)", "rev-vdW-DF2": 2.09, "r²SCAN+rVV10": 2.32, "optB88-vdW": 2.07, "RPBE": 3.14, "range": "1.07 eV, 44% of their mean size (0.25 eV without RPBE)", "signs": "agree"}, "in_rev-vdW-DF2": {"bonded": "C to 2 Si", "bonds_to_the_slab_Å": {"C1–Si(s)": [1.9, 1.96]}, "own_bonds_Å": {"C1–C3": 1.53, "C3–C6": 1.53, "C6–C9": 1.53}, "bader_charge_e": -1.17, "bader_charges_e": {"C1": -1.26, "C3": 0.06, "C6": 0.06, "C9": 0.03}, "work_function_eV": {"clean": 5.07, "with_it": 4.64}, "largest_move_of_a_slab_atom_Å": 0.13, "wavenumbers_cm-1": "28 51 86 127 204 228 248 398 493 586 724 848 854 876 994 1022 1046 1079 1179 1237 1268 1284 1325 1364 1420 1435 1448 1454 2891 2901 2925 2939 2946 2962 2998 3010", "poses_and_their_eV_above_it_on_the_structures_mesh": [["C to 2 Si", 0.0], ["C to 2 Si", 0.03]], "structure_Å": "C1 0.00 0.00 1.38; H2 -0.68 -0.74 1.82; C3 0.70 0.85 2.44; H4 1.22 0.18 3.15; H5 1.49 1.46 1.96; C6 -0.25 1.77 3.21; H7 -0.78 2.42 2.49; H8 -1.03 1.16 3.71; C9 0.49 2.63 4.23; H10 -0.21 3.29 4.77; H11 1.01 2.01 4.98; H12 1.24 3.26 3.74; Si(s) -0.81 0.94 -0.07; Si(s) 1.10 -0.89 0.02"}, "run_times": ["a search for a fragment's poses with the learned potential PET-MAD (72 atoms): 583 s on 16 vCPUs (Intel Xeon).", "relaxations with a learned potential, and not DFT (72 atoms): 28 s on one shared H100.", "rev-vdW-DF2 relaxation of a slab, 6 runs (60 to 72 atoms): 35 to 175 s each on 16 vCPUs (AMD EPYC, Intel Xeon).", "rev-vdW-DF2 single point on a slab, with a search for lower electronic states, 3 runs (60 to 72 atoms): 21 to 159 s each on 16 vCPUs (AMD EPYC, Intel Xeon).", "r²SCAN+rVV10 single point on a slab, with a search for lower electronic states, 2 runs (60 to 72 atoms): 94 to 223 s each on 16 vCPUs (Intel Xeon).", "optB88-vdW single point on a slab, with a search for lower electronic states, 2 runs (60 to 72 atoms): 38 to 82 s each on 16 vCPUs (Intel Xeon).", "RPBE single point on a slab, with a search for lower electronic states, 2 runs (60 to 72 atoms): 33 to 73 s each on 16 vCPUs (Intel Xeon).", "rev-vdW-DF2 force constants of an adsorbate by finite differences in the DFT code, 2 runs (72 atoms): 358 to 1,076 s each on 16 vCPUs (AMD EPYC, Intel Xeon)."]}